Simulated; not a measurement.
{"defect": "In in place of Al", "place": "1.3 Å into the amorphous Al₂O₃ from interface 2, amorphous InGa₃Zn₂O₈ over amorphous Al₂O₃", "stack": "amorphous Al₂O₃ on amorphous InGa₃Zn₂O₈", "series": ["In on the Al site of amorphous Al₂O₃ in a stack of amorphous Al₂O₃ on amorphous InGa₃Zn₂O₈, by its depth at interface 2, amorphous InGa₃Zn₂O₈ over amorphous Al₂O₃"], "model": "The clean cell has 270 atoms and is 11.0 × 11.0 Å in the plane. It repeats 14 Å of amorphous InGa₃Zn₂O₈ and 11 Å of amorphous Al₂O₃, with no vacuum. The periodic stack has 14 Å of amorphous InGa₃Zn₂O₈ and 11 Å of amorphous Al₂O₃, with two abrupt interfaces and no hydrogen. Both glasses were melted and quenched together, with walls to keep their cations from mixing, on the learned potential NEP89, and then annealed on the learned potential PET-MAD, while a restraint kept the layers from polarising along the normal. This one was chosen from 8 that r²SCAN relaxed, by their energies, gaps, built-in fields and odd coordinations. It was quenched as InGaZnO₄, and Ga then replaced half of the In, evenly in depth and on the sites with fewer neighbours. r²SCAN aged it by keeping whichever of 1022 local disturbances lowered it, and relaxed its atoms and its period at a fixed area. The glass rearranged on that replacement, with atoms moving by up to 2.2 Å, so a site may have other neighbours than in the InGaZnO₄ stack. It is one model of many possible local structures.", "method": "Plane-wave PAW DFT in our DFT code, with waves that fade out about a cutoff of 510 eV and end at 561, the one k-point (¼, ¼, ¼) and 0.01 eV of Gaussian smearing. The meta-GGA r²SCAN and the screened hybrid HSE06 each relaxed all the atoms, at a fixed lattice. The learned potential PET-MAD, which knows no charge, relaxed 44 starts near this site and proposed 15 forms. Rough neutral single points, and then the relaxed states' orbitals, suggested which charges could be stable with the Fermi level between about 0.0 and 4.5 eV on HSE06's scale below. No charge past ±4 was tried, nor past ±2 in a cell that differs from the clean one only by an O atom or an added H. r²SCAN relaxed the likeliest forms, and some that were built by rule, with the charge 0 or −1. In each charge that it held, it also relaxed any new form among the lowest two that another learned potential found from those forms and 32 or more distortions. That search had two rounds, whose starts and forms are counted together, repeats included. The second had more and other distortions, and handed up to twice as many forms to r²SCAN. HSE06 relaxed the lowest of them and further starts, with the charge 0 or −1. Each charge's lowest state was then solved again, in every functional, with a free spin and a search for lower electronic states. A charge counts only if it stays at the defect. Its periodic images are removed by this study's own solution of Komsa and Pasquarello's model, with a Gaussian charge and a fitted dipole between layers of calculated permittivity, lined up at the far atoms. As a check, HSE06 relaxed each state again in a cell of twice the area, without that search. A layer's band edges are calculated apart, in the same functional on a k-mesh, and lined up by the potential at its inner atoms. They are the bulk material's, and lack a thin layer's confinement, though a monolayer's are those of the lone sheet. A crystal's have r²SCAN's shift from spin–orbit coupling, which nothing else has, and a glass's lie in the tails of its bands. No energy has vibrations or temperature.", "known_errors": "Against 10 measured levels of dangling bonds at Si and SiC under SiO₂, HSE06 was 0.58 eV off on average (28% of the gap). That failed our check, as it did no better between like cases than predicting no change. On Si its +1/0 levels were on average 0.31 eV too low (28%), and its 0/−1 levels 0.13 eV too high (12%). On SiC those of a C adatom over a second-layer C, which may not be the measured centre, were 2.01 eV too high (62%). Against 46 measured levels of main-group defects in bulk crystals, placed in the middle of such stacks' channels, HSE06 gave a value for 43, and was 0.13 eV off on average (7% of the gap). That missed our marks, but beat predicting no change between like cases. Against 24 measured levels of transition metals placed likewise, HSE06 was 0.18 eV off on average (13% of the gap). That passed our check. Against 9 measured levels in insulators, which are less surely assigned, HSE06 gave a value for 7, and was 0.54 eV off on average (8% of the insulator's calculated gap), mostly too low. That missed our marks, but beat predicting no change between like cases. Against 36 measured valence offsets at insulators, HSE06 was 0.73 eV off on average (36% of their size), mostly too low. That missed our marks, but beat predicting no change between like cases. HSE06's isotropic hyperfine couplings were a median of 22% from 9 measured ones. That missed our marks, but beat predicting no change between like cases. A 4×4 k-mesh moved r²SCAN's formation energies of seven defects by up to 0.03 eV (about 1%) in a stack on Si that is 12 Å wide, and a Si vacancy's by 0.18 eV (about 5%) in one of 11 Å. The search for forms had one round unless the method says two, and it can miss a lower one, above all in a glass. After one round, a harder search put some charge over 0.1 eV lower in r²SCAN in 18 of 70 random defects, by 0.55 eV on average (19% of those formation energies) and up to 1.3. After two, a third round did so in 8 of 50 others, by 0.47 eV on average (23% of those formation energies) and up to 1.0. A state with fewer than two unpaired electrons had our DFT code's light search for lower electronic states, and its standard one lowered none of 180 such states. In 139 defects, VASP's r²SCAN levels on the same structures differed by 0.02 eV on average (0.8% of the first layer's HSE06 gap).", "notes": ["In charge 0 the atoms ended in different forms in HSE06 and r²SCAN, so part of their difference is one of structure.", "None of the other charges that were tried gave HSE06 a deep level in that range. This cell can't show a shallow level.", "The defect may have further levels in its own layer's wider gap, since a charge whose orbital lies in the bands of amorphous InGa₃Zn₂O₈ can't be kept on it here.", "In HSE06 the valence band of amorphous Al₂O₃ reaches into the gap of amorphous InGa₃Zn₂O₈, to 0.35 eV, so a level or a Fermi level under that lies in that band."], "conventions": "Edges, levels and orbitals count from each functional's own valence edge of amorphous InGa₃Zn₂O₈, where that layer comes nearest to the defect. A formation energy has the Fermi level there, and exchanges atoms with tetragonal In and fcc Al. A solid element has its r²SCAN structure, a dense k-mesh, and no spin unless it's Cr, Mn, Fe, Co or Ni. A hybrid's energy for a metal is a doubtful zero, as the program often warned there of an unstable state, and its search lowered Co and Ni by 0.1 to 0.3 eV an atom. Atoms keep their numbers in the clean stack. The near atoms' places count from the defect's centre, with z across the layers. Each is at its periodic image nearest that, so a bond may cross the cell's edge. An IAO charge is an atom's charge in our DFT code's intrinsic atomic orbitals.", "the_site_in_the_clean_stack_in_HSE06": {"atoms": [{"atom": "Al170", "bonds_angstrom": ["O 1.723", "O 1.750", "O 1.765", "O 1.780"], "bond_angles_degrees": [94.8, 100.0, 102.8, 113.4, 119.6, 127.5], "iao_charge": 1.29}]}, "band_edges_eV": {"HSE06": {"amorphous InGa₃Zn₂O₈": {"valence": 0.0, "conduction": 2.86}, "amorphous Al₂O₃": {"valence": 0.35, "conduction": 5.79}}, "HISS": {"amorphous InGa₃Zn₂O₈": {"valence": 0.0, "conduction": 3.81}, "amorphous Al₂O₃": {"valence": 0.31, "conduction": 6.82}}, "TASK": {"amorphous InGa₃Zn₂O₈": {"valence": 0.0, "conduction": 2.71}, "amorphous Al₂O₃": {"valence": 0.25, "conduction": 6.36}}, "r²SCAN": {"amorphous InGa₃Zn₂O₈": {"valence": 0.0, "conduction": 1.71}, "amorphous Al₂O₃": {"valence": 0.31, "conduction": 4.69}}}, "lowest held charges as the Fermi level rises through the gap of amorphous InGa₃Zn₂O₈": {"HSE06": ["0"], "HISS": ["0"], "TASK": ["0"], "r²SCAN": ["0"]}, "charge_states": [{"charge": "0", "formation_energy_eV": {"HSE06": 4.71, "HISS": 4.86, "r²SCAN": 4.51}, "in_HSE06": {"net_spin_moment_mu_B": 0, "atoms": [{"atom": "In271", "bonds_angstrom": {"O269": 1.99, "O69": 1.992, "O97": 2.111, "O252": 2.123, "O222": 2.228}, "iao_charge": 1.25}, {"atom": "Al165", "bonds_angstrom": {"O212": 1.749, "O244": 1.776, "O251": 1.827, "O97": 1.901}, "bond_angles_degrees": [83.8, 103.1, 104.7, 105.6, 121.1, 134.0], "iao_charge": 1.37, "iao_charge_in_the_clean_stack": 1.35}, {"atom": "O222", "bonds_angstrom": {"Al177": 1.742, "Al162": 1.808, "In271": 2.228}, "bond_angles_degrees": [93.1, 128.2, 130.7], "iao_charge": -0.9, "iao_charge_in_the_clean_stack": -0.91}, {"atom": "Al187", "bonds_angstrom": {"O92": 1.772, "O99": 1.784, "O251": 1.81, "O97": 1.953}, "bond_angles_degrees": [82.8, 86.5, 112.5, 114.9, 121.4, 122.5], "iao_charge": 1.31, "iao_charge_in_the_clean_stack": 1.3}, {"atom": "O249", "bonds_angstrom": {"Al185": 1.828, "Al158": 1.845, "Al159": 2.015}, "bond_angles_degrees": [100.7, 110.2, 114.4], "iao_charge": -0.88, "iao_charge_in_the_clean_stack": -0.86}], "new_bonds_angstrom": {"O69–In271": 1.99, "O97–Al187": 1.95, "O97–In271": 2.11, "O222–In271": 2.23, "O252–In271": 2.12, "O269–In271": 1.99}, "broken_bonds_angstrom": {"Al165–O222": 2.64, "Al187–O249": 2.41}, "largest_move_of_a_host_atom_angstrom": {"within 5 Å": 0.49, "beyond": 0.18}, "included_correction_for_periodic_images_eV": 0.0, "near_atoms_angstrom": {"In271": [0.0, 0.0, 0.0], "O269": [0.48, -0.35, -1.9], "O69": [1.21, 1.03, 1.2], "O97": [-1.92, -0.85, -0.23], "O252": [0.56, -1.69, 1.16], "O222": [-0.98, 1.67, -1.1], "Al162": [0.02, 1.41, -2.58], "Al165": [-2.29, -0.42, -2.04], "In27": [2.5, -0.53, 1.8], "Ga9": [-2.73, -0.49, 1.58], "O93": [-2.0, 1.06, 2.41], "In26": [0.02, 1.85, 2.75], "Zn51": [-0.16, -1.5, 3.03], "O123": [1.8, 1.86, -2.21], "Al144": [1.43, -1.41, -2.86], "O214": [-0.71, 3.35, 1.02], "Al177": [-1.68, 3.13, -0.44], "O212": [-1.38, 0.36, -3.32], "Al187": [-2.37, -2.73, -0.48], "O99": [-0.99, -3.81, -0.13], "O251": [-2.76, -2.18, -2.16], "O244": [-3.86, 0.42, -2.0], "O92": [-3.51, -2.53, 0.85], "Al159": [-4.46, -2.77, -2.48], "O249": [-4.01, -4.31, -1.26], "Al158": [-3.4, 5.18, -2.14], "Al185": [5.36, -4.64, -0.5]}}, "change of HSE06's formation energy in a cell of twice the area, eV": 0.0}], "to_add_to_HSE06's_formation_energies_eV": {"with Al from amorphous Al₂O₃ that is in equilibrium with the element O": -7.49}, "charges_tried_and_not_held": {"HSE06": {"−1": "an electron lay in the stack's own empty states, wholly or in part"}, "r²SCAN": {"−1": "an electron lay in the stack's own empty states, wholly or in part"}}, "agreement_of_the_functionals": {"formation_energies_of_one_sign": "1 of 1"}, "run_times": ["r²SCAN relaxation in our DFT code, 9 runs (270 atoms): 85 to 674 s each on 16 vCPUs (AMD EPYC, AMD EPYC 9755, Intel Xeon).", "search of the defect's forms with the learned potential PET-MAD, 2 runs (270 atoms): 184 to 341 s each on 16 vCPUs (AMD EPYC, Intel Xeon).", "r²SCAN single point with a search for lower states in our DFT code, 2 runs (270 atoms): 137 to 249 s each on 16 vCPUs (AMD EPYC, Intel Xeon).", "r²SCAN rough single points on the proposed forms in our DFT code, 4 runs (270 atoms): 96 to 201 s each on 16 vCPUs (AMD EPYC, Intel Xeon).", "relaxations with a learned potential, and not DFT, 2 runs (270 atoms): 9 to 14 s each on one shared H100.", "r²SCAN relaxation in our DFT code (270 atoms): 14 s on one H100.", "HSE06 relaxation in our DFT code, 2 runs (270 to 540 atoms): 25 to 29 s each on one H200.", "HSE06 single point with a search for lower states in our DFT code, 2 runs (270 atoms): 588 to 946 s each on 32 vCPUs (AMD EPYC, Intel Xeon).", "HSE06 relaxation in our DFT code, 3 runs (270 to 540 atoms): 18 to 44 s each on one H100.", "HSE06 relaxation in our DFT code (270 atoms): 601 s on 16 vCPUs (AMD EPYC).", "HISS single point with a search for lower states in our DFT code (270 atoms): 55 s on one H100.", "HISS single point with a search for lower states in our DFT code (270 atoms): 559 s on 32 vCPUs (AMD EPYC).", "TASK single point with a search for lower states in our DFT code, 2 runs (270 atoms): 145 to 238 s each on 16 vCPUs (AMD EPYC)."]}